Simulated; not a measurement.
{"formula": "C14H6Ag2N2NiO10", "space_group": "P-1", "property": "orbital make-up of the electronic states", "method": {"name": "r²SCAN+rVV10, with Löwdin's projections of the states", "program": "our DFT code", "known_error": "In our tests on 61 crystals, our DFT code and VASP agreed within 0.05 eV on a centre and 1 point on a share nine times in ten, but another choice of orbitals often changes a share by 10 to 60% of itself, and typically moves a centre by 0.1 eV, or by 0.3 for an early metal's d and 0.7 for a metal's p."}, "notes": ["Our DFT code projects the states on free atoms' orbitals, made orthogonal by Löwdin's method, and our own script averages over energy, so counts and shares are approximate.", "A shell's centre is the mean energy of the middle 80% of its filled states, over all its element's atoms, and its marks are the means around their 10% and 90% points. Its count includes its share of the bonds, so a formally empty shell has one too.", "What a shell has below the lowest energy that is counted, as in the 2s bands of N, O and F, is left out, so its count can be short.", "Energies are from the valence-band top, and states are counted down to −12 eV. A shell may have gaps between its marks, so its centre is a mean and needn't be a level. Weight in a distant band can pull a mark far out, and the centre too.", "The shares of the highest filled and the lowest empty state are means over any states that are degenerate with them. Those within 0.3 eV can differ, since a flatter band nearby can outweigh that state.", "The rest of the states lies in shells that aren't named, such as most elements' outer s, or in no orbital, as between the atoms. Most metals' empty p shells aren't projected on, so their neighbours' counts and shares take in part of that weight.", "The remaining notes are on the crystal's structure and ground state.", "Without a U, the gap in r²SCAN+rVV10 of a compound with moments on an open d shell can be several times too narrow.", "r²SCAN+rVV10 can choose the wrong magnetic order, or give one to a crystal that really has none."], "caution": "The crystal's structure or ground state is in some doubt; see the notes after the results.", "structure": {"cell": {"a": 4.836, "b": 8.613, "c": 9.15, "alpha": 93.63, "beta": 95.32, "gamma": 105.09}, "sites": [["Ag", "2i", 0.4047, 0.0318, 0.6398], ["Ni", "1a", 0, 0, 0], ["C", "2i", 0.006, 0.4303, 0.7518], ["C", "2i", 0.1362, 0.3378, 0.3215], ["C", "2i", 0.1534, 0.5, 0.3455], ["C", "2i", 0.1863, 0.5268, 0.8682], ["C", "2i", 0.2025, 0.6894, 0.8893], ["C", "2i", 0.2891, 0.2405, 0.4146], ["C", "2i", 0.4047, 0.8029, 0.0091], ["O", "2i", 0.0573, 0.9087, 0.8056], ["O", "2i", 0.1886, 0.2002, 0.5322], ["O", "2i", 0.3046, 0.8945, 0.09], ["O", "2i", 0.34, 0.2064, 0.9794], ["O", "2i", 0.4972, 0.7898, 0.6357], ["N", "2i", 0.0352, 0.7514, 0.7956], ["H", "2i", 0.0039, 0.6965, 0.2648], ["H", "2i", 0.2853, 0.5702, 0.4413], ["H", "2i", 0.3134, 0.4742, 0.9437]], "relaxed_in": "r²SCAN+rVV10", "starting_structure": "a measured one from the Crystallography Open Database"}, "values": {"filled_shells": {"Ag 4d": {"electrons_per_atom": 9.9, "centre_eV": -1.92, "lower_mark_eV": -3.3, "upper_mark_eV": -0.8}, "Ni 3d": {"electrons_per_atom": 8.2, "centre_eV": -1.76, "lower_mark_eV": -4.5, "upper_mark_eV": -0.5}, "C 2p": {"electrons_per_atom": 2.3, "centre_eV": -5.8, "lower_mark_eV": -9.4, "upper_mark_eV": -2.1}, "O 2p": {"electrons_per_atom": 4.7, "centre_eV": -4.25, "lower_mark_eV": -8.1, "upper_mark_eV": -1.3}, "N 2p": {"electrons_per_atom": 2.3, "centre_eV": -7.34, "lower_mark_eV": -9.9, "upper_mark_eV": -2.5}, "H 1s": {"electrons_per_atom": 0.6, "centre_eV": -6.43, "lower_mark_eV": -9.3, "upper_mark_eV": -4.6}}, "shares_within_0.3_eV_of_the_valence_band_top_percent": {"O 2p": 36, "Ag 4d": 27, "Ni 3d": 23, "C 2p": 10, "N 2p": 1, "the rest": 2}, "shares_within_0.3_eV_of_the_conduction_band_bottom_percent": {"C 2p": 50, "Ni 3d": 18, "O 2p": 15, "N 2p": 12, "the rest": 4}, "shares_of_the_highest_filled_state_percent": {"O 2p": 40, "Ag 4d": 31, "Ni 3d": 15, "C 2p": 10, "N 2p": 2, "the rest": 2}, "shares_of_the_lowest_empty_state_percent": {"C 2p": 47, "Ni 3d": 24, "O 2p": 15, "N 2p": 10, "the rest": 4}}, "ground_state": {"method": "r²SCAN+rVV10", "program": "our DFT code", "energy_above_hull_meV_per_atom": 335, "magnetic_order": "antiferromagnetic"}, "notes_on_the_results": {"notes": ["The remaining notes are on the crystal's structure and ground state.", "The crystal's relaxation moved far from the starting structure.", "Its volume ends 6% smaller than in the measured structure from which it began. The calculation leaves out thermal and zero-point expansion."]}, "run_times": {"this_property": ["Our DFT code, r²SCAN+rVV10 single point with density of states (70 atoms, 3×3×3 k-mesh, 252-point k-mesh for the density of states, spin-polarised): 7.1 min on 16 vCPUs (AMD EPYC)."]}}